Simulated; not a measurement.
{"formula": "Hf4FeNiP2", "space_group": "Pm", "property": "orbital make-up of the electronic states", "method": {"name": "r²SCAN, with Löwdin's projections of the states", "program": "our DFT code", "known_error": "In our tests on 61 crystals, our DFT code and VASP agreed within 0.05 eV on a centre and 1 point on a share nine times in ten, but another choice of orbitals often changes a share by 10 to 60% of itself, and typically moves a centre by 0.1 eV, or by 0.3 for an early metal's d and 0.7 for a metal's p."}, "notes": ["Our DFT code projects the states on free atoms' orbitals, made orthogonal by Löwdin's method, and our own script averages over energy, so counts and shares are approximate.", "A shell's centre is the mean energy of the middle 80% of its filled states, over all its element's atoms, and its marks are the means around their 10% and 90% points. Its count includes its share of the bonds, so a formally empty shell has one too.", "Energies are from the Fermi level, and states are counted down to −12 eV, or −17 for Hf 5d and P 3p. A shell may have gaps between its marks, so its centre is a mean and needn't be a level. Weight in a distant band can pull a mark far out, and the centre too.", "Densities of states are of both spins, and are converged to about 5%, except beside narrow peaks and in dips. Those at the Fermi level are averaged over about 0.1 eV, so beside a steep edge they take in its tail.", "The rest of the states lies in shells that aren't named, such as most elements' outer s, or in no orbital, as between the atoms. Most metals' empty p shells aren't projected on, so their neighbours' counts and shares take in part of that weight.", "These states are calculated without spin–orbit coupling, which would split Hf 5d.", "The remaining notes are on the crystal's structure and ground state.", "r²SCAN puts the magnetic metals Cr, Fe and Co too low in energy beside many of their compounds, so one that has been made can seem unstable, most of all where that element is among its competing phases.", "r²SCAN can give a metal moments that are too large, or that the real one lacks, and can choose the wrong order."], "caution": "The crystal's structure or ground state is in some doubt; see the notes after the results.", "values": {"filled_shells": {"Hf 5d": {"electrons_per_atom": 3.2, "centre_eV": -2.42, "lower_mark_eV": -6.7, "upper_mark_eV": -0.5}, "Fe 3d": {"electrons_per_atom": 6.8, "centre_eV": -2.28, "lower_mark_eV": -4.1, "upper_mark_eV": -0.8}, "Ni 3d": {"electrons_per_atom": 8.7, "centre_eV": -2.52, "lower_mark_eV": -4.0, "upper_mark_eV": -1.3}, "P 3p": {"electrons_per_atom": 3.8, "centre_eV": -4.64, "lower_mark_eV": -6.5, "upper_mark_eV": -1.6}}, "states_at_the_fermi_level_per_eV_per_atom": 0.53, "mean_states_per_eV_per_atom_in_ranges_from_the_fermi_level": {"−1.5 to 0 eV": 0.77, "−0.3 to 0 eV": 0.48, "0 to 0.3 eV": 0.62, "0 to 1.5 eV": 0.56}, "shares_at_the_fermi_level_percent": {"Hf 5d": 59, "Fe 3d": 18, "Ni 3d": 10, "P 3p": 4, "the rest": 10}, "states_at_the_fermi_level_per_eV_per_atom_of_its_element": {"Hf 5d": 0.62, "Fe 3d": 0.76, "Ni 3d": 0.41, "P 3p": 0.081}}, "structure": {"cell": {"a": 5.197, "b": 3.551, "c": 7.471, "beta": 109.24}, "sites": [["Hf", "1a", 0, 0, 0], ["Hf", "1a", 0.4881, 0, 0.4925], ["Hf", "1b", 0.0637, 0.5, 0.6437], ["Hf", "1b", 0.5575, 0.5, 0.1399], ["Fe", "1a", 0.4082, 0, 0.8586], ["Ni", "1b", 0.1352, 0.5, 0.2817], ["P", "1a", 0.9172, 0, 0.3575], ["P", "1b", 0.6414, 0.5, 0.7795]], "relaxed_in": "r²SCAN", "starting_structure": "a calculated one from the Open Quantum Materials Database"}, "ground_state": {"method": "r²SCAN", "program": "our DFT code", "energy_above_hull_meV_per_atom": 57, "magnetic_order": "antiferromagnetic", "kind_of_order_is_decided_in_this_method": false}, "notes_on_the_results": {"notes": ["Within 1.5 eV of the Fermi level the density of states, per eV and atom and averaged over about 0.1 eV, is highest (1.09) at the lower end of that range. Within 1.5 eV of the Fermi level it is lowest (0.45) at the upper end of that range.", "The remaining notes are on the crystal's structure and ground state.", "The magnetic order is undecided, since the lowest states are too close to rank with confidence."]}, "run_times": {"this_property": ["Our DFT code, r²SCAN single point with density of states (16 atoms, 210 k-points, 1,235-point k-mesh for the density of states, spin-polarised): 7.9 min on 16 vCPUs (AMD EPYC)."]}}